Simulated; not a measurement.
{"formula": "InGa3Sn2", "space_group": "Cmmm", "property": "Bader charges", "method": {"name": "r²SCAN, with Bader's analysis of the density", "program": "our DFT code", "known_error": "In our tests on over 100 crystals, our DFT code's and VASP's mean charges of an element differed by 0.01 e in the median, and by about 0.3 e at most, in perchlorates, where our DFT code's match a calculation with all the electrons."}, "notes": ["A Bader charge is not an oxidation state: in a salt it's usually smaller, and in an alloy it also counts how the atoms share the space.", "Our own script averages the atoms' charges, and gives any maximum of the density on a bond between two like atoms of a non-metal or metalloid to those atoms.", "Electrons between the atoms, as in an electride, count as an atom's unless the density has a maximum there.", "The values leave out spin–orbit coupling.", "The remaining notes are on the crystal's structure and ground state.", "r²SCAN puts grey tin, the reference for Sn, about 0.1 eV per atom too far below white tin, the metal (against the real difference in Mehl et al., arXiv:2010.07168). So a metal's formation energy can be about 0.1 eV too high for each Sn atom, as our fit to measured intermetallics also finds, with a wide scatter. That changes its energy above the hull only where elemental Sn is a competing phase."], "caution": "The crystal's structure or ground state is in some doubt; see the notes after the results.", "structure": {"cell": {"a": 4.762, "b": 14.248, "c": 3.994}, "sites": [["In", "2a", 0, 0, 0], ["Ga", "2c", 0.5, 0, 0.5], ["Ga", "4j", 0, 0.1664, 0.5], ["Sn", "4i", 0, 0.333, 0]], "relaxed_in": "r²SCAN", "starting_structure": "a calculated one from the Alexandria database"}, "values": {"mean_charges_e": {"In": 0.15, "Ga": -0.05, "Sn": 0.0}, "mean_basin_volumes_Å3": {"In": 23.3, "Ga": 20.5, "Sn": 25.4}}, "ground_state": {"method": "r²SCAN", "program": "our DFT code", "energy_above_hull_meV_per_atom": 178, "magnetic_order": "none"}, "notes_on_the_results": {"notes": ["The remaining notes are on the crystal's structure and ground state.", "Started from a learned potential's guess instead, DFT relaxes the crystal into another form, with space group Cmmm and 22.99 Å³ per atom, which is 14 meV per atom lower, and which the energy above the hull doesn't count."]}, "run_times": {"this_property": ["Our DFT code, r²SCAN single point with Bader charges (6 atoms, 648 k-points): 22 s on 4 vCPUs (AMD EPYC)."]}}